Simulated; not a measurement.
{"series": "The ions of RuBr2(CO)ₙ, in the gas", "what_changes": "the number of CO ligands, n", "about": "These values are gathered from the members' own records, and the series may have further members that aren't given here. A pair of members is compared in the methods that have both. The methods disagree on it if two put it in opposite orders, each by more than any stated margin, and it's otherwise too close to tell if one is within that margin. Signs are counted likewise. A percentage is null where the mean size is within the margin. Agreement between methods doesn't show that they're right.", "quantities": [{"quantity": "the vertical ionisation energy, in eV", "methods_and_checks": ["Single points in PySCF, in a triple-zeta basis with diffuse functions (quadruple zeta for CCSD(T)), on ωB97X-D3(BJ) structures, with a shared spin–orbit shift and, unless the value is vertical, zero-point energy. A member may never have been made. The check that follows covers only the members that are marked as within it. On 24 measured vertical ionisation energies of transition metals' compounds (d⁰ and d¹⁰ halides and oxides, metallocenes and two carbonyls), ωB97M-V is off by a mean of 0.22 eV (2.3%), which passes the limit of 5% that was set beforehand, as do its trends."], "members": [{"member": "RuBr2", "ωB97M-V": 9.9, "PBE0-D3(BJ)": 9.49, "r²SCAN-D4": 9.27, "B2GP-PLYP-D3(BJ)": 9.5, "CCSD(T)": 9.58}, {"member": "RuBr2(CO)", "ωB97M-V": 9.33, "PBE0-D3(BJ)": 9.06, "r²SCAN-D4": 8.85, "B2GP-PLYP-D3(BJ)": 9.03, "CCSD(T)": 9.15}, {"member": "RuBr2(CO)2", "ωB97M-V": 9.29, "PBE0-D3(BJ)": 9.08, "r²SCAN-D4": 8.95, "B2GP-PLYP-D3(BJ)": 9.04, "CCSD(T)": 9.19}, {"member": "RuBr2(CO)3", "ωB97M-V": 9.27, "PBE0-D3(BJ)": 9.15, "r²SCAN-D4": 9.04, "B2GP-PLYP-D3(BJ)": 9.34}, {"member": "RuBr2(CO)4", "ωB97M-V": 9.19, "PBE0-D3(BJ)": 9.02, "r²SCAN-D4": 8.91, "B2GP-PLYP-D3(BJ)": 9.24}], "agreement": {"margin": 0.05, "all methods": {"on_each_member's_sign": {"agree": 5, "disagree": 0}, "on_each_pair's_order": {"agree": 5, "disagree": 3, "too_close_to_tell": 2}}, "PBE0-D3(BJ) against ωB97M-V": {"on_each_member's_sign": {"agree": 5, "disagree": 0}, "on_each_pair's_order": {"agree": 6, "disagree": 1, "too_close_to_tell": 3}, "mean_difference": -0.236, "mean_absolute_difference_as_percent_of_the_mean_size": 2.5, "mean_absolute_difference_in_changes_between_members_as_percent_of_their_mean_size": 45.9}, "r²SCAN-D4 against ωB97M-V": {"on_each_member's_sign": {"agree": 5, "disagree": 0}, "on_each_pair's_order": {"agree": 5, "disagree": 2, "too_close_to_tell": 3}, "mean_difference": -0.392, "mean_absolute_difference_as_percent_of_the_mean_size": 4.2, "mean_absolute_difference_in_changes_between_members_as_percent_of_their_mean_size": 67.6}, "B2GP-PLYP-D3(BJ) against ωB97M-V": {"on_each_member's_sign": {"agree": 5, "disagree": 0}, "on_each_pair's_order": {"agree": 5, "disagree": 3, "too_close_to_tell": 2}, "mean_difference": -0.166, "mean_absolute_difference_as_percent_of_the_mean_size": 2.3, "mean_absolute_difference_in_changes_between_members_as_percent_of_their_mean_size": 87.2}, "CCSD(T) against ωB97M-V": {"on_each_member's_sign": {"agree": 3, "disagree": 0}, "on_each_pair's_order": {"agree": 2, "disagree": 0, "too_close_to_tell": 1}, "mean_difference": -0.2, "mean_absolute_difference_as_percent_of_the_mean_size": 2.1, "mean_absolute_difference_in_changes_between_members_as_percent_of_their_mean_size": 36.1}}}, {"quantity": "the adiabatic ionisation energy, in eV", "methods_and_checks": ["Single points in PySCF, in a triple-zeta basis with diffuse functions (quadruple zeta for CCSD(T)), on ωB97X-D3(BJ) structures, with a shared spin–orbit shift and, unless the value is vertical, zero-point energy. A member may never have been made. Each ion has the lowest form that any start reached. Other isomers weren't searched for, and may lie lower. The check that follows covers only the members that are marked as within it. On 23 measured adiabatic ionisation energies of transition metals' compounds (small oxides, carbonyls, Cp compounds and three monofluorides), ωB97M-V is off by a mean of 0.22 eV (2.9%), which passes the limit of 5% that was set beforehand, as do its trends."], "members": [{"member": "RuBr2", "note": "The methods disagree on the spin of RuBr2⁺: the sextet is lower in r²SCAN-D4, by up to 0.02 eV. The relaxed RuBr2⁺ is taken as the quartet in every method.", "ωB97M-V": 9.41, "PBE0-D3(BJ)": 9.25, "r²SCAN-D4": 9.03, "B2GP-PLYP-D3(BJ)": 9.21, "CCSD(T)": 9.34}, {"member": "RuBr2(CO)", "note": "The methods disagree on the spin of RuBr2(CO)⁺: the doublet is lower in B2GP-PLYP-D3(BJ), by up to 0.06 eV. The relaxed RuBr2(CO)⁺ is taken as the quartet in every method.", "ωB97M-V": 9.07, "PBE0-D3(BJ)": 8.9, "r²SCAN-D4": 8.8, "B2GP-PLYP-D3(BJ)": 8.89, "CCSD(T)": 8.99}, {"member": "RuBr2(CO)2", "note": "The quartet of RuBr2(CO)2⁺ lies too close to its doublet to be sure of its spin.", "ωB97M-V": 9.07, "PBE0-D3(BJ)": 8.98, "r²SCAN-D4": 8.95, "B2GP-PLYP-D3(BJ)": 8.99, "CCSD(T)": 9.08}, {"member": "RuBr2(CO)3", "ωB97M-V": 8.83, "PBE0-D3(BJ)": 8.81, "r²SCAN-D4": 8.9, "B2GP-PLYP-D3(BJ)": 8.96}, {"member": "RuBr2(CO)4", "ωB97M-V": 8.62, "PBE0-D3(BJ)": 8.58, "r²SCAN-D4": 8.64, "B2GP-PLYP-D3(BJ)": 8.71}], "agreement": {"margin": 0.05, "all methods": {"on_each_member's_sign": {"agree": 5, "disagree": 0}, "on_each_pair's_order": {"agree": 7, "disagree": 1, "too_close_to_tell": 2}}, "PBE0-D3(BJ) against ωB97M-V": {"on_each_member's_sign": {"agree": 5, "disagree": 0}, "on_each_pair's_order": {"agree": 9, "disagree": 0, "too_close_to_tell": 1}, "mean_difference": -0.096, "mean_absolute_difference_as_percent_of_the_mean_size": 1.1, "mean_absolute_difference_in_changes_between_members_as_percent_of_their_mean_size": 23.1}, "r²SCAN-D4 against ωB97M-V": {"on_each_member's_sign": {"agree": 5, "disagree": 0}, "on_each_pair's_order": {"agree": 7, "disagree": 1, "too_close_to_tell": 2}, "mean_difference": -0.136, "mean_absolute_difference_as_percent_of_the_mean_size": 1.9, "mean_absolute_difference_in_changes_between_members_as_percent_of_their_mean_size": 65.4}, "B2GP-PLYP-D3(BJ) against ωB97M-V": {"on_each_member's_sign": {"agree": 5, "disagree": 0}, "on_each_pair's_order": {"agree": 7, "disagree": 1, "too_close_to_tell": 2}, "mean_difference": -0.048, "mean_absolute_difference_as_percent_of_the_mean_size": 1.5, "mean_absolute_difference_in_changes_between_members_as_percent_of_their_mean_size": 51.1}, "CCSD(T) against ωB97M-V": {"on_each_member's_sign": {"agree": 3, "disagree": 0}, "on_each_pair's_order": {"agree": 2, "disagree": 0, "too_close_to_tell": 1}, "mean_difference": -0.0467, "mean_absolute_difference_as_percent_of_the_mean_size": 0.6, "mean_absolute_difference_in_changes_between_members_as_percent_of_their_mean_size": 26.5}}}, {"quantity": "the adiabatic electron affinity, in eV", "methods_and_checks": ["Single points in PySCF, in a triple-zeta basis with diffuse functions (quadruple zeta for CCSD(T)), on ωB97X-D3(BJ) structures, with a shared spin–orbit shift and, unless the value is vertical, zero-point energy. A member may never have been made. Each ion has the lowest form that any start reached. Other isomers weren't searched for, and may lie lower. The check that follows covers only the members that are marked as within it. On 36 measured adiabatic electron affinities of transition metals' compounds (mostly oxides and carbonyls, with only two halides), ωB97M-V is off by a mean of 0.20 eV (9.8%), which passes the limit of 12% that was set beforehand, as do its trends."], "members": [{"member": "RuBr2", "ωB97M-V": 2.9, "PBE0-D3(BJ)": 2.61, "r²SCAN-D4": 2.58, "B2GP-PLYP-D3(BJ)": 2.8, "CCSD(T)": 2.8}, {"member": "RuBr2(CO)", "ωB97M-V": 3.23, "PBE0-D3(BJ)": 3.11, "r²SCAN-D4": 3.14, "B2GP-PLYP-D3(BJ)": 3.41, "CCSD(T)": 3.36}, {"member": "RuBr2(CO)2", "ωB97M-V": 3.25, "PBE0-D3(BJ)": 3.17, "r²SCAN-D4": 3.12, "B2GP-PLYP-D3(BJ)": 3.25, "CCSD(T)": 3.25}, {"member": "RuBr2(CO)3", "ωB97M-V": 2.84, "PBE0-D3(BJ)": 2.87, "r²SCAN-D4": 2.93, "B2GP-PLYP-D3(BJ)": 2.93}, {"member": "RuBr2(CO)4", "note": "RuBr2(CO)4⁻ has 1 stretched or broken Ru–C bond (3.51 Å). Without the long bond, its pieces are C3Br2O3Ru (Hirshfeld charge -0.93) and CO (Hirshfeld charge -0.07). So this value isn't comparable with an intact ion's. The methods disagree on the form of RuBr2(CO)4⁻: another is lower in r²SCAN-D4, by up to 0.11 eV.", "ωB97M-V": 1.69, "PBE0-D3(BJ)": 1.72, "r²SCAN-D4": 1.8, "B2GP-PLYP-D3(BJ)": 1.77}], "agreement": {"margin": 0.05, "all methods": {"on_each_member's_sign": {"agree": 5, "disagree": 0}, "on_each_pair's_order": {"agree": 8, "disagree": 2}}, "PBE0-D3(BJ) against ωB97M-V": {"on_each_member's_sign": {"agree": 5, "disagree": 0}, "on_each_pair's_order": {"agree": 8, "disagree": 1, "too_close_to_tell": 1}, "mean_difference": -0.086, "mean_absolute_difference_as_percent_of_the_mean_size": 4.0, "mean_absolute_difference_in_changes_between_members_as_percent_of_their_mean_size": 22.5}, "r²SCAN-D4 against ωB97M-V": {"on_each_member's_sign": {"agree": 5, "disagree": 0}, "on_each_pair's_order": {"agree": 8, "disagree": 1, "too_close_to_tell": 1}, "mean_difference": -0.068, "mean_absolute_difference_as_percent_of_the_mean_size": 5.3, "mean_absolute_difference_in_changes_between_members_as_percent_of_their_mean_size": 30.8}, "B2GP-PLYP-D3(BJ) against ωB97M-V": {"on_each_member's_sign": {"agree": 5, "disagree": 0}, "on_each_pair's_order": {"agree": 8, "disagree": 1, "too_close_to_tell": 1}, "mean_difference": 0.05, "mean_absolute_difference_as_percent_of_the_mean_size": 3.2, "mean_absolute_difference_in_changes_between_members_as_percent_of_their_mean_size": 18.5}, "CCSD(T) against ωB97M-V": {"on_each_member's_sign": {"agree": 3, "disagree": 0}, "on_each_pair's_order": {"agree": 2, "disagree": 0, "too_close_to_tell": 1}, "mean_difference": 0.01, "mean_absolute_difference_as_percent_of_the_mean_size": 2.5, "mean_absolute_difference_in_changes_between_members_as_percent_of_their_mean_size": 65.7}}}, {"quantity": "the peak of the total cross section for ionisation by electrons, in Å²", "methods_and_checks": ["The binary-encounter-Bethe (BEB) model, on PySCF's Hartree–Fock orbitals with its threshold moved to DFT's ionisation energy, or on G₀W₀'s levels from ωB97X-D3(BJ). Both have core potentials beyond Ne. On 1 measured peak cross section of a transition metal's compound, BEB on Hartree–Fock's levels is off by 0.30 Å² (2.0%), but that is too few to judge."], "members": [{"member": "RuBr2", "BEB on Hartree–Fock's levels": 12.4, "BEB on G₀W₀'s levels": 14.2}, {"member": "RuBr2(CO)", "BEB on Hartree–Fock's levels": 14.4, "BEB on G₀W₀'s levels": 17.0}, {"member": "RuBr2(CO)2", "BEB on Hartree–Fock's levels": 17.1, "BEB on G₀W₀'s levels": 19.6}, {"member": "RuBr2(CO)3", "BEB on Hartree–Fock's levels": 19.5, "BEB on G₀W₀'s levels": 22.8}, {"member": "RuBr2(CO)4", "BEB on Hartree–Fock's levels": 21.9, "BEB on G₀W₀'s levels": 25.7}], "agreement": {"BEB on G₀W₀'s levels against BEB on Hartree–Fock's levels": {"on_each_member's_sign": {"agree": 5, "disagree": 0}, "on_each_pair's_order": {"agree": 10, "disagree": 0}, "mean_difference": 2.8, "mean_absolute_difference_as_percent_of_the_mean_size": 16.4, "mean_absolute_difference_in_changes_between_members_as_percent_of_their_mean_size": 19.9}}}, {"quantity": "the mean static electronic polarisability, in Å³", "methods_and_checks": ["ωB97M-V without its VV10 term, in PySCF, with all electrons in x2c-TZVPPall and diffuse functions. The polarisability is the electronic part alone, from the dipole in small static fields. The check that follows covers only the members that are marked as within it. On 16 measured polarisabilities (of hydrides, halides, three metallocenes and OsO4), ωB97M-V is off by a mean of 0.31 Å³ (3.6%), which passes the limit of 6% that was set beforehand, as do its trends."], "members": [{"member": "RuBr2", "ωB97M-V": 12.6}, {"member": "RuBr2(CO)", "ωB97M-V": 14.9}, {"member": "RuBr2(CO)2", "ωB97M-V": 17.0}, {"member": "RuBr2(CO)3", "ωB97M-V": 18.9}, {"member": "RuBr2(CO)4", "ωB97M-V": 20.4}]}]}